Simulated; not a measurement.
{"title": "On InF₃(01-12), AlCl(CH₃)₂ hands one Cl to one In atom, and leaves with one of the surface's halogen atoms", "sort": "barrier of a ligand exchange", "process": "A model of a step in thermal atomic layer etching. Materials and reagents are varied systematically, so this pair needn't be a known or workable etch.", "equation": "F* + AlCl(CH₃)₂ → Cl* + AlF(CH₃)₂", "notation": "A star marks what is bound to the surface. Each gas is the one written molecule, though some would condense or form dimers, as those of Al and Ga do strongly.", "surface": "InF₃(01-12). The reacting atom is one of the top In atoms, chosen for its low coordination. It starts with 6 F as neighbours, of which no F is terminal. Only paths that hand the ligand to that atom were searched.", "series": [{"series": "On fluorides and fluorinated surfaces, AlCl(CH₃)₂ hands one Cl to a metal atom, and leaves with one of the surface's halogen atoms", "what_changes": "the surface", "here": "InF₃(01-12)"}, {"series": "On InF₃(01-12), a reagent hands one Cl to one In atom, and leaves with one of the surface's halogen atoms", "what_changes": "the reagent", "here": "AlCl(CH₃)₂"}, {"series": "On InF₃(01-12), a compound of Al hands one Cl to one In atom, and leaves with one of the surface's halogen atoms", "what_changes": "the ligands that stay", "here": "AlCl(CH₃)₂"}, {"series": "On InF₃(01-12), Al(CH₃)₂L hands one L to one In atom, and leaves with one of the surface's halogen atoms", "what_changes": "the ligand L", "here": "Cl"}, {"series": "On InF₃(01-12), AlCl(CH₃)₂ hands one Cl after another to one In atom", "what_changes": "the number that the atom has already", "here": 0}], "method": {"slab": "The slab was cut from the crystal, at r²SCAN+rVV10's lattice, as a stoichiometric and nonpolar one whose ending the learned potential PET-MAD chose. Both its sides were relaxed in r²SCAN+rVV10 before its lowest atoms were held. As it relaxed, the face rebuilt itself, so that its top octahedra share edges in pairs, and none has a terminal F. For this record DFT relaxed all but the 24 held atoms of the slab's 96 (In₂₄F₇₂), in a periodic cell of 11.46 by 11.74 Å at 61° (1.17 nm²) that is 27.5 Å high.", "dft": "Plane-wave PAW DFT, with a cutoff of 570 eV (around which the plane waves fade out), the Γ point alone, Gaussian smearing of 0.02 eV and a dipole correction. Each gas is one molecule in a box, at the same cutoff. Structures were converged on r²SCAN+rVV10's own forces, to 0.03 eV/Å unless a doubt says otherwise, by our optimiser, in which a learned potential only chooses the next point. Each energy is then a single point with a search for lower electronic states, magnetic ones included. The values in HSE06-D3(BJ), rev-vdW-DF2, RPBE and ωB97M-V are such single points on r²SCAN+rVV10's structures, and not those methods' own minima or saddles. RPBE has no dispersion term, so can put a state that dispersion binds, as it does a large adsorbed molecule, far too high.", "search": "Paths were searched with the potential PET-MAD (PET-MAD-S 1.6, learned from r²SCAN without spin), with D3(BJ) added. From 16 choices of reacting atoms it relaxed 204 poses with the bonds half made, tried to climb from 42 of them to saddles, and drove the bonds from 20 other starts, and found 33 paths, repeats included. The choices were of these sorts: Al goes to a bridging F of the same In atom; Al goes to a bridging F that isn't bonded to that In atom. 3 of the lowest paths were then tried in the DFT run that was kept. The record gives one that runs downhill from the gas if there is one, and otherwise the lowest, preferring those without side reactions. Each saddle has a negative curvature in DFT, and was followed down on both sides. A lower path, or another reaction altogether, may exist. Any barrier between the gas and the path's start wasn't searched for in DFT. Where a path's products lie above its saddle, it was ranked mostly by their energy in the potential.", "zero_point_terms": "They are harmonic, from the vibrations of 18 atoms at and around the reacting bonds, with all the others held.", "warnings": "The optimiser's points go through the program's interface for dynamics, which can warn of a trajectory's energy whenever the search jumps to an unrelated structure. A real change of electronic state at a given structure shows against its single point, and is then listed as a doubt."}, "known_errors": ["This sort missed our check against the temperatures at which chlorosilanes begin to exchange Cl for F on fluoride powders, which tests only an order. Over 14 cases, the path's highest point over the free reagent in r²SCAN+rVV10 put 16 of 22 like pairs (73%) in the measured order, where the mark was 75% and chance gives 50%. No other reagent or sort of surface was tested. Si(CH₃)₄, which doesn't react, lay above SiCl₄ on 5 of the 5 fluorides that have both values, where the mark was 5 of 6. No single step's measured barrier was found.", "A search with twice the effort and another seed led DFT to a highest saddle or a product over 0.1 eV lower in 8 of 28 repeated cases (by up to 1.19 eV), and to another sort of outcome in 3. On bare oxides alone, it found a lower one in 4 of 7. A finer k-mesh changed 14 cases' energies by 0.003 eV on average (0.4% of their mean size), and by at most 0.01.", "Molecules and crystals passed our check of the changes between like cases, against measured or tabulated enthalpies, which include the vibrations that these energies lack. r²SCAN+rVV10's mean errors, with their shares of the enthalpies' mean size, were 0.17 eV (5%) for 19 sublimations of halides, 0.10 eV (9%) for 13 gaseous dimers and adducts, 0.31 eV (33%) for 9 gas reactions that each exchange two to four F for Cl (half of it from InF₃ alone) and 0.33 eV (35%) for 4 reactions that form gaseous acetylacetonates. In the first two groups its values mostly lie above the enthalpies. On r²SCAN+rVV10's structures the four shares were 4, 8, 50 and 52% in HSE06-D3(BJ); 11, 10, 39 and 46% in rev-vdW-DF2; 43, 42, 41 and 53% in RPBE; 4, 5, 35 and 24% in ωB97M-V.", "Energies are electronic ones, extrapolated to no smearing, with no zero-point, thermal or entropy terms and no spin–orbit coupling. They hold for this slab and coverage, and the slab's size wasn't varied for this case.", "No deeper bound state was searched for in this case."], "doubts": ["Some of these results are doubtful; see the notes after them."], "reacting_bonds": {"site_and_mechanism": "Al goes to a bridging F of the same In atom", "bonds_to_form": ["Cl98–In22", "Al97–F41"], "bonds_to_break": ["Al97–Cl98"], "bonds_free_to_break_or_stay": ["F41–In22"]}, "outcome": "One saddle was found on the path. The step's largest rise is from the path's end to the products apart.", "values": [{"quantity": "barrier", "definition": "The energy of the saddle less that of the adsorbed complex. The path itself starts 0.81 eV above the latter, and no barrier between those two was calculated.", "eV": {"r²SCAN+rVV10": 0.82, "HSE06-D3(BJ)": 0.99, "rev-vdW-DF2": 0.94, "RPBE": 1.44, "ωB97M-V": 0.85}, "agreement": "The slab's 4 methods with dispersion span 0.17 eV, or 21% of r²SCAN+rVV10's value.", "zero_point_term_to_add_eV": {"r²SCAN+rVV10": -0.01}}, {"quantity": "saddle's energy from the gas", "definition": "The energy of the saddle less that of the reactants apart. It's negative where the saddle lies below the gas's level.", "eV": {"r²SCAN+rVV10": -1.33, "HSE06-D3(BJ)": -1.15, "rev-vdW-DF2": -0.98, "RPBE": 0.26, "ωB97M-V": -1.25}, "agreement": "The slab's 4 methods with dispersion agree on the sign, and span 0.35 eV, or 26% of r²SCAN+rVV10's value. RPBE, without dispersion, has the opposite sign to r²SCAN+rVV10.", "zero_point_term_to_add_eV": {"r²SCAN+rVV10": 0.05}}, {"quantity": "reverse barrier, with further reactions", "definition": "The energy of the saddle less that of the path's end. It isn't that of the equation as written, since other bonds have changed too (in the path's end, In21–C99, F74–Al97 and F89–Al97 formed, and Al97–C99 parted).", "eV": {"r²SCAN+rVV10": 1.64, "HSE06-D3(BJ)": 1.71, "rev-vdW-DF2": 1.8, "RPBE": 1.8, "ωB97M-V": 1.67}, "agreement": "The slab's 4 methods with dispersion span 0.16 eV, or 10% of r²SCAN+rVV10's value.", "zero_point_term_to_add_eV": {"r²SCAN+rVV10": -0.05}}, {"quantity": "largest rise, with further reactions", "definition": "Each method's own largest rise from one state to a later one, between the reactants and the products, among the states that it calculated. In r²SCAN+rVV10 it's from the path's end to the products apart. It isn't that of the equation as written, since other bonds have changed too (in the path's end, In21–C99, F74–Al97 and F89–Al97 formed, and Al97–C99 parted).", "eV": {"r²SCAN+rVV10": 2.73, "HSE06-D3(BJ)": 2.59, "rev-vdW-DF2": 2.47, "RPBE": 1.47, "ωB97M-V": 2.66}, "agreement": "The slab's 4 methods with dispersion span 0.26 eV, or 10% of r²SCAN+rVV10's value.", "zero_point_term_to_add_eV": {"r²SCAN+rVV10": -0.1}}, {"quantity": "adsorption energy", "definition": "The energy of the adsorbed complex less that of the reactants apart. It's negative where the gas binds. That state is a chemically bound adduct, with Al97–F92 formed. Only places near the reacting sites were searched.", "eV": {"r²SCAN+rVV10": -2.15, "HSE06-D3(BJ)": -2.15, "rev-vdW-DF2": -1.92, "RPBE": -1.18, "ωB97M-V": -2.1}, "agreement": "The slab's 4 methods with dispersion agree on the sign, and span 0.23 eV, or 11% of r²SCAN+rVV10's value. RPBE, without dispersion, has the same sign as r²SCAN+rVV10.", "zero_point_term_to_add_eV": {"r²SCAN+rVV10": 0.06}}, {"quantity": "reaction energy", "definition": "The energy of the products apart less that of the reactants apart. It's negative where the step releases energy. The surface after was relaxed from this path's end, and may not be in its lowest form.", "eV": {"r²SCAN+rVV10": -0.24, "HSE06-D3(BJ)": -0.27, "rev-vdW-DF2": -0.31, "RPBE": -0.07, "ωB97M-V": -0.25}, "agreement": "The slab's 4 methods with dispersion agree on the sign, and span 0.07 eV, or 29% of r²SCAN+rVV10's value. RPBE, without dispersion, has the same sign as r²SCAN+rVV10.", "zero_point_term_to_add_eV": {"r²SCAN+rVV10": 0.0}}, {"quantity": "reaction energy before anything leaves, with further reactions", "definition": "The energy of the path's end less that of the reactants apart. It isn't that of the equation as written, since other bonds have changed too (in the path's end, In21–C99, F74–Al97 and F89–Al97 formed, and Al97–C99 parted).", "eV": {"r²SCAN+rVV10": -2.98, "HSE06-D3(BJ)": -2.86, "rev-vdW-DF2": -2.78, "RPBE": -1.54, "ωB97M-V": -2.91}, "agreement": "The slab's 4 methods with dispersion agree on the sign, and span 0.20 eV, or 7% of r²SCAN+rVV10's value. RPBE, without dispersion, has the same sign as r²SCAN+rVV10.", "zero_point_term_to_add_eV": {"r²SCAN+rVV10": 0.1}}, {"quantity": "desorption energy of what leaves, with further reactions", "definition": "The energy of the products apart less that of the path's end. It includes the surface's relaxation afterwards, and no barrier to it was searched for. It isn't that of the equation as written, since other bonds have changed too (in the path's end, In21–C99, F74–Al97 and F89–Al97 formed, and Al97–C99 parted).", "eV": {"r²SCAN+rVV10": 2.73, "HSE06-D3(BJ)": 2.59, "rev-vdW-DF2": 2.47, "RPBE": 1.47, "ωB97M-V": 2.66}, "agreement": "The slab's 4 methods with dispersion agree on the sign, and span 0.26 eV, or 10% of r²SCAN+rVV10's value. RPBE, without dispersion, has the same sign as r²SCAN+rVV10.", "zero_point_term_to_add_eV": {"r²SCAN+rVV10": -0.1}}, {"quantity": "reaction energy once the surface has settled", "definition": "The same equation's energy, with the surface after in the lowest form that a separate search found for the ligand on that atom. It was relaxed by DFT, at a cutoff of 570 eV throughout, and no path to it was calculated. This record's doubts don't cover that form.", "eV": {"r²SCAN+rVV10": -0.53, "rev-vdW-DF2": -0.59, "RPBE": -0.42, "HSE06-D3(BJ)": -0.59, "ωB97M-V": -0.55}, "agreement": "The slab's 4 methods with dispersion agree on the sign, and span 0.06 eV, or 11% of r²SCAN+rVV10's value. RPBE, without dispersion, has the same sign as r²SCAN+rVV10."}], "notes": ["In the potential, 8 of the 33 paths that were found reached the product with no saddle.", "The bond Al97–F41 is already made at the path's start, so the reagent is chemically bound there, and any barrier to that bond's forming is unknown.", "The first search's path had its top at -1.33 eV from the reactants apart in r²SCAN+rVV10, and a saddle at which none of the step's bonds was clearly changing. So the search was repeated from another seed. That gave a path whose saddles and end reach -1.33 eV, and whose reaction energy is -0.24 eV. It may have had no saddle, or a higher start. It was less sound or not clearly better, so this record gives the first. The first's reaction energy is -0.24 eV.", "No rate is given, since the barrier or the vibrations that were calculated don't support one."], "states": {"about": "All of these are r²SCAN+rVV10's, unless a key names another method. An atom's number is its place in the cell, and a bonded neighbour is any atom within about 1.3 times the sum of the covalent radii, which at a saddle can be a mere contact. Energies count from the surface before the step, with any arriving gas far away. An imaginary wavenumber is from DFT's curvature along a direction that the optimiser's model gave, so its size is a lower limit. A slab's gap and edges are those of the whole thin slab at its k-points, surface states and underside included, so they aren't the material's own. Where a molecule has no bound empty level, its LUMO is a state of its box. The dipole is the whole cell's, and is positive where its positive end is on top.", "in_order": [{"state": "the surface before the step", "is": "a minimum", "lengths_Å": {"F41–In22": 2.08}, "bonded_neighbours_Å": {"In22": "F41 2.08, F42 2.08, F74 2.09, F86 2.09, F88 2.10, F91 2.13", "F41": "In22 2.08, In21 2.09"}, "bader_charges_e": {"In22": 2.23, "F41": -0.74}, "gap_eV": {"r²SCAN+rVV10": 4.74, "HSE06-D3(BJ)": 6.19}, "band_edges_from_the_vacuum_eV": {"r²SCAN+rVV10": {"highest_filled": -9.61, "lowest_empty": -4.86}, "HSE06-D3(BJ)": {"highest_filled": -10.72, "lowest_empty": -4.54}}, "dipole_e_Å": -0.01}, {"state": "the arriving gas", "is": "a molecule of AlC₂H₆Cl", "lengths_Å": {"Al97–Cl98": 2.11}, "bonded_neighbours_Å": {"Al97": "C103 1.94, C99 1.94, Cl98 2.11", "Cl98": "Al97 2.11"}, "bader_charges_e": {"Al97": 2.36, "Cl98": -0.85}, "homo_lumo_gap_eV": {"r²SCAN+rVV10": 5.82, "HSE06-D3(BJ)": 6.49}}, {"state": "the adsorbed complex", "is": "a minimum off the path, the lowest that was found with the gas whole, which may lie at another site", "energy_eV": -2.15, "lengths_Å": {"Al97–Cl98": 2.33, "Al97–F92": 1.77, "Cl98–In23": 2.47}, "bonded_neighbours_Å": {"In23": "F87 2.04, F83 2.07, F85 2.07, F88 2.12, F68 2.13, Cl98 2.47", "F92": "Al97 1.77, In9 2.10", "Al97": "F92 1.77, C103 1.94, C99 1.95, Cl98 2.33", "Cl98": "Al97 2.33, In23 2.47"}, "bader_charges_e": {"In23": 2.16, "F92": -0.86, "Al97": 2.44, "Cl98": -0.71, "sum over the atoms from the gas": 0.21}, "gap_eV": {"r²SCAN+rVV10": 1.83, "HSE06-D3(BJ)": 2.77}, "dipole_e_Å": -0.08, "other_bonds_since_the_reactants": "In23–Cl98 and F92–Al97 formed, and In23–F92 parted"}, {"state": "the path's start", "is": "a minimum", "energy_eV": -1.34, "lengths_Å": {"Cl98–In22": 2.5, "Al97–F41": 1.9, "Al97–Cl98": 2.41, "F41–In22": 2.35}, "other_bonds_since_the_reactants": "F89–Al97 formed"}, {"state": "the saddle", "is": "a saddle", "energy_eV": -1.33, "lengths_Å": {"Cl98–In22": 2.49, "Al97–F41": 1.91, "Al97–Cl98": 2.46, "F41–In22": 2.36}, "angles_deg": {"Al97–Cl98–In22": 88, "F41–In22–Cl98": 69, "Cl98–Al97–F41": 77, "In22–F41–Al97": 108}, "imaginary_wavenumber_per_cm": 44, "bonded_neighbours_Å": {"In22": "F86 2.09, F74 2.10, F88 2.11, F42 2.17, F91 2.22, F41 2.36, Cl98 2.49", "F41": "Al97 1.91, In21 2.10, In22 2.36", "Al97": "F41 1.91, F89 1.97, C103 1.95, C99 1.97, Cl98 2.46", "Cl98": "Al97 2.46, In22 2.49"}, "bader_charges_e": {"In22": 2.15, "F41": -0.83, "Al97": 2.45, "Cl98": -0.68}, "gap_eV": {"r²SCAN+rVV10": 2.04, "HSE06-D3(BJ)": 2.97}, "dipole_e_Å": -0.08, "other_bonds_since_the_reactants": "F89–Al97 formed"}, {"state": "the path's end", "is": "a minimum", "energy_eV": -2.98, "lengths_Å": {"Cl98–In22": 2.37, "Al97–F41": 1.74, "Al97–Cl98": 3.96, "F41–In22": 2.18}, "bonded_neighbours_Å": {"In22": "F42 2.08, F88 2.10, F91 2.12, F86 2.13, F41 2.18, Cl98 2.37", "F41": "Al97 1.74, In22 2.18", "Al97": "F74 1.72, F89 1.74, F41 1.74, C103 1.92", "Cl98": "In22 2.37"}, "bader_charges_e": {"In22": 2.1, "F41": -0.86, "Al97": 2.54, "Cl98": -0.6}, "gap_eV": {"r²SCAN+rVV10": 3.13, "HSE06-D3(BJ)": 4.04}, "dipole_e_Å": 0.05, "other_bonds_since_the_reactants": "In19–F86, In21–C99, F74–Al97 and F89–Al97 formed, and In21–F41, In21–F89, In22–F74 and Al97–C99 parted"}, {"state": "the surface after the step", "is": "a minimum", "lengths_Å": {"Cl98–In22": 2.46}, "bonded_neighbours_Å": {"In22": "F86 2.08, F42 2.08, F74 2.10, F88 2.12, F91 2.13, Cl98 2.46", "Cl98": "In22 2.46, In21 2.52"}, "bader_charges_e": {"In22": 2.15, "Cl98": -0.55}, "gap_eV": {"r²SCAN+rVV10": 3.95, "HSE06-D3(BJ)": 5.02}, "band_edges_from_the_vacuum_eV": {"r²SCAN+rVV10": {"highest_filled": -8.8, "lowest_empty": -4.85}, "HSE06-D3(BJ)": {"highest_filled": -9.54, "lowest_empty": -4.52}}, "dipole_e_Å": -0.01, "other_bonds_since_the_reactants": "In21–Cl98 formed"}, {"state": "the leaving gas", "is": "a molecule of AlC₂H₆F", "lengths_Å": {"Al97–F41": 1.66}, "bonded_neighbours_Å": {"F41": "Al97 1.66", "Al97": "F41 1.66, C103 1.94, C99 1.94"}, "bader_charges_e": {"F41": -0.89, "Al97": 2.41}, "homo_lumo_gap_eV": {"r²SCAN+rVV10": 6.15, "HSE06-D3(BJ)": 6.69}}]}, "structures": {"about": "Positions in Å of the reacting groups and the atoms that hold them, with the vacuum along +z. The minima and saddles are r²SCAN+rVV10's. The slab is periodic in its plane, so two bonded atoms may be printed a cell apart.", "the path's start": "In21 -0.99 2.63 14.81; In22 2.09 -0.31 15.15; F41 0.53 1.38 15.60; F42 1.46 0.49 13.24; F74 3.32 1.35 15.52; F86 3.23 -1.32 13.73; F88 0.35 -1.45 14.80; F89 0.41 3.70 16.23; F91 3.79 -1.31 16.17; Al97 0.82 2.00 17.37; Cl98 1.40 -0.33 17.56; C99 -0.97 2.02 18.16; H100 -1.64 2.82 17.82; H101 -1.50 1.07 18.03; H102 -0.86 2.17 19.24; C103 2.46 2.83 18.03; H104 2.23 3.49 18.87; H105 3.20 2.11 18.38; H106 2.96 3.46 17.29", "the saddle": "In21 -1.01 2.65 14.87; In22 2.09 -0.31 15.12; F41 0.58 1.45 15.53; F42 1.50 0.52 13.21; F74 3.31 1.36 15.51; F86 3.26 -1.32 13.71; F88 0.37 -1.43 14.69; F89 0.66 3.75 16.27; F91 3.78 -1.30 16.16; Al97 0.90 2.08 17.30; Cl98 1.29 -0.34 17.48; C99 -0.95 2.21 17.98; H100 -1.68 2.84 17.45; H101 -1.43 1.24 18.14; H102 -0.86 2.70 18.96; C103 2.57 2.66 18.11; H104 2.39 3.14 19.08; H105 3.27 1.84 18.28; H106 3.09 3.42 17.51", "the path's end": "In21 -1.40 2.93 14.96; In22 1.66 -0.48 15.11; F41 1.95 1.58 15.79; F42 1.86 0.32 13.20; F74 4.08 2.76 16.76; F86 2.26 -2.36 14.32; F88 -0.29 -0.64 14.35; F89 1.78 4.11 16.71; F91 3.67 -0.83 15.70; Al97 2.41 2.55 17.15; Cl98 0.67 -1.01 17.19; C99 -1.10 2.74 17.06; H100 -2.09 2.74 17.50; H101 -0.61 1.79 17.28; H102 -0.52 3.58 17.43; C103 2.08 1.95 18.94; H104 1.02 1.84 19.17; H105 2.55 0.98 19.11; H106 2.51 2.65 19.66"}, "notes_on_the_results": {"doubts": ["The path's start lies 0.81 eV above the adsorbed complex. No path up to it was converged, so a higher saddle may lie there.", "By the path's end, In21–C99, F74–Al97 and F89–Al97 formed, and Al97–C99 parted too. The equation doesn't show that, and the energies include it.", "Another proposed path, which might be lower, came to nothing in DFT. It reacted in another way first.", "The highest saddle lies 0.9 eV above the top of the potential's best path. Either the potential is that far off here, or DFT has lost a lower route.", "At the saddle none of the step's own bonds is clearly forming or breaking: each is either well beyond a bond's length or little changed by the unstable mode, in which F89 moves most. So it's either a very loose saddle or that of another motion on the way, such as a group's turning. Values that rest on it are this path's, and a better path may lie lower.", "By the saddle, F89–Al97 formed too. The equation doesn't show that, so the barrier may be partly another reaction's.", "In the adsorbed complex, from which the barrier counts, the gas is bonded to In23 and F92 and not to the reacting site. In r²SCAN+rVV10 0.81 eV of that value is its move from there to the path's start.", "This path leaves the surface 0.29 eV above its lowest form, so its reaction energy, and any rise to its products, overstate what the exchange has to cost."]}, "run_times": ["search for a molecule's low forms with the learned potential OrbMol-v2, 2 runs (10 atoms): 18 to 21 s each on 8 vCPUs (AMD EPYC).", "search for the step's paths with the learned potential PET-MAD and D3(BJ), 2 runs (106 atoms): 4,292 to 8,401 s each on 16 vCPUs (AMD EPYC, Intel Xeon).", "r²SCAN+rVV10 relaxation, with the learned potential PET-MAD choosing the steps, 13 runs (96 to 106 atoms): 25 to 359 s each on 16 vCPUs (AMD EPYC, Intel Xeon).", "r²SCAN+rVV10 single point, with a search for lower electronic states, 19 runs (96 to 106 atoms): 42 to 408 s each on 16 vCPUs (AMD EPYC, Intel Xeon).", "r²SCAN+rVV10 relaxation of a molecule in the DFT code, with the learned potential PET-MAD choosing the steps, 4 runs (10 atoms): 19 to 44 s each on 8 vCPUs (AMD EPYC, Intel Xeon).", "r²SCAN+rVV10 single point of a molecule in the DFT code, with a search for lower electronic states, 6 runs (10 atoms): 26 to 54 s each on 8 vCPUs (AMD EPYC).", "r²SCAN+rVV10 search for saddles and their ends in the DFT code, with the learned potential PET-MAD choosing the steps, 2 runs (106 atoms): 2,275 to 2,699 s each on 16 vCPUs (AMD EPYC, Intel Xeon).", "rev-vdW-DF2 single point of a molecule in the DFT code, with a search for lower electronic states, 5 runs (10 atoms): 18 to 37 s each on 8 vCPUs (AMD EPYC, Intel Xeon).", "RPBE single point of a molecule in the DFT code, with a search for lower electronic states, 5 runs (10 atoms): 11 to 16 s each on 8 vCPUs (AMD EPYC, Intel Xeon).", "HSE06-D3(BJ) single point of a molecule in the DFT code, with a search for lower electronic states, 5 runs (10 atoms): 23 to 41 s each on 8 vCPUs (AMD EPYC).", "ωB97M-V single point of a molecule in the DFT code, with a search for lower electronic states, 3 runs (10 atoms): 50 to 97 s each on 8 vCPUs (AMD EPYC).", "rev-vdW-DF2 single point, with a search for lower electronic states, 3 runs (96 atoms): 25 to 31 s each on 16 vCPUs (AMD EPYC).", "RPBE single point, with a search for lower electronic states, 3 runs (96 atoms): 19 to 23 s each on 16 vCPUs (AMD EPYC).", "HSE06-D3(BJ) single point, with a search for lower electronic states, 3 runs (96 atoms): 14 to 15 s each on one H200.", "ωB97M-V single point, with a search for lower electronic states, 2 runs (96 atoms): 20 to 21 s each on one H200.", "rev-vdW-DF2 single points on 4 structures in the DFT code, with a search for lower electronic states, 2 runs (106 atoms): 241 to 360 s each on 16 vCPUs (Intel Xeon).", "RPBE single points on 4 structures in the DFT code, with a search for lower electronic states, 2 runs (106 atoms): 179 to 189 s each on 16 vCPUs (Intel Xeon).", "HSE06-D3(BJ) single points on 4 structures in the DFT code, with a search for lower electronic states (106 atoms): 853 s on 16 vCPUs (AMD EPYC).", "ωB97M-V single points on 4 structures in the DFT code, with a search for lower electronic states (106 atoms): 2,555 s on 16 vCPUs (AMD EPYC).", "r²SCAN+rVV10 force constants by finite differences in the DFT code, 10 runs (96 to 106 atoms): 294 to 2,178 s each on 16 vCPUs (AMD EPYC, Intel Xeon).", "r²SCAN+rVV10 force constants by finite differences in the DFT code, 4 runs (10 atoms): 108 to 241 s each on 8 vCPUs (AMD EPYC).", "HSE06-D3(BJ) single points on 4 structures in the DFT code, with a search for lower electronic states (106 atoms): 100 s on one H100.", "ωB97M-V single points on 4 structures in the DFT code, with a search for lower electronic states (106 atoms): 120 s on one H100.", "search for low forms with the learned potential PET-MAD and D3(BJ) (96 atoms): 831 s on 16 vCPUs (AMD EPYC).", "ωB97M-V single point, with a search for lower electronic states (96 atoms): 24 s on one H100.", "r²SCAN+rVV10 relaxation of a molecule in the DFT code, with the learned potential OrbMol-v2 choosing the steps, 2 runs (10 atoms): 19 to 28 s each on 16 vCPUs (AMD EPYC).", "a run of the DFT code that needed more memory, 2 runs (10 atoms): 33 to 49 s each on 8 vCPUs (AMD EPYC).", "ωB97M-V single point of a molecule in the DFT code, with a search for lower electronic states, 2 runs (10 atoms): 17 to 19 s each on one H200."]}